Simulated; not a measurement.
{"formula": "LaRhIrO6", "space_group": "P-31c", "property": "lattice thermal conductivity", "of": {"temperature_K": 300}, "method": {"name": "the phonons' Boltzmann equation with three-phonon, four-phonon and isotope scattering but none by spins, and wave-like tunnelling between branches, on forces from r²SCAN", "program": "The DFT code, phono3py 4.13 and FourPhonon 1.3, with our own scripts for the force constants", "known_error": "In our test of r²SCAN near 300 K on 44 crystals that are bonded in three dimensions, it lay typically 13% above single crystals' measured values and 50% above polycrystals', and one in ten was off by a factor of 2. None of those was a metal or a magnet, or held hydrogen."}, "notes": ["Rh and Ir are ordered here on sites with like surroundings, over which a real sample may mix them at random. The conductivity is the ordered model's. Scattering by disorder is left out, so the disordered alloy's may be several times lower, above all where it mixes unlike masses.", "The conductivity is a mean over directions, for the perfect lattice as it is at 0 K, whether or not that survives to this temperature.", "The force constants were fitted to the forces in 76 randomly displaced supercells, with Born charges found by perturbation theory with PBEsol+U, on the crystal as relaxed in that, with a U of 2.5 eV on Ir and 3.5 eV on Rh.", "The forces are those of the antiferromagnetic state that was calculated, at 0 K. Heat that the spins carry is left out, and so is their scattering of phonons. That scattering would lower the lattice's part, above all where the spins are disordered. In our test at 300 K, MnF₂, MnO and MnTe, and NiO and Fe₂O₃ with a U, came out at 0.7 to 1.4 times their measured conductivities, but Cr₂O₃ at 3.4 times.", "The strongest bonds set the cubic forces' share, which says little of a loosely held atom.", "The carriers' medians are weighted by the heat that each mode carries, and that of the free path needn't be the product of the other two. These medians follow whichever modes still carry the heat, so more scattering can raise them.", "Branches are counted from the lowest at each wavevector.", "The phonons' mesh has 405 wavevectors, and a listed mode's share of the heat is that of all its equivalent wavevectors together. The modes nearest Γ also stand for the longer waves that the mesh misses, so their shares, and those of the lowest frequencies, depend on the mesh.", "Tunnelling between branches is in the conductivity, and is left out of the shares of the heat and of the medians.", "The heat capacity and the diffusivity too are the vibrations' alone.", "Wavevectors q are in the reciprocal axes of the conventional cell.", "The values leave out spin–orbit coupling.", "The remaining notes are on the crystal's structure and ground state.", "The magnetic orders were compared without spin–orbit coupling, which is strong on Rh and Ir, and can change which is lowest.", "r²SCAN can choose the wrong magnetic order, or give one to a crystal that really has none."], "caution": "Some of these results are doubtful; see the notes after them.", "structure": {"cell": {"a": 5.223, "c": 10.284}, "sites": [["La", "2b", 0, 0, 0], ["Rh", "2c", "1/3", "2/3", 0.25], ["Ir", "2d", "2/3", "1/3", 0.25], ["O", "12i", 0.007, 0.3706, 0.6461]], "relaxed_in": "r²SCAN", "starting_structure": "a calculated one from the Alexandria database"}, "values": {"conductivity_W_per_m_K": 5.0, "conductivity_by_axis_W_per_m_K": {"a": 5.4, "b": 5.4, "c": 4.2}, "isotopically_pure_conductivity_W_per_m_K": 5.0, "conductivity_in_100_nm_grains_W_per_m_K": 3.9, "conductivity_by_axis_within_one_100_nm_grain_W_per_m_K": {"a": 4.2, "b": 4.2, "c": 3.2}, "frequency_below_which_heat_is_carried_in_100_nm_grains_cm-1": {"50%": 71, "90%": 213}, "percent_of_heat_by_the_lowest_three_branches_in_100_nm_grains": 47, "lattice_thermal_diffusivity_mm2_per_s": 2.1, "isochoric_heat_capacity_MJ_per_m3_K": 2.37, "heat_carriers": {"median_free_path_nm": 19, "median_speed_km_per_s": 2.2, "median_lifetime_ps": 8.9, "percent_of_heat_capacity_that_carries_half_the_heat": 2.4}, "frequency_below_which_heat_is_carried_cm-1": {"50%": 63, "90%": 172}, "percent_of_heat_by_frequency_cm-1": {"0 to 50": 34, "50 to 100": 43, "100 to 150": 9, "150 to 200": 5, "200 to 250": 3, "250 to 300": 2, "over 300": 4}, "percent_of_heat_by_branch": {"1": 15, "2": 17, "3": 22, "4": 9, "5": 8, "6": 4, "7 to 54": 24}, "modes_that_carry_the_most_heat": [{"branch": 3, "at": "q = (1/9, 0, 0)", "equivalent_wavevectors": 6, "frequency_cm-1": 46, "speed_km_per_s": 5.4, "lifetime_ps": 23, "percent_of_heat": 6.9}, {"branch": 1, "at": "q = (1/9, 0, 1/5)", "equivalent_wavevectors": 12, "frequency_cm-1": 24, "speed_km_per_s": 2.3, "lifetime_ps": 47, "percent_of_heat": 4.2}, {"branch": 3, "at": "q = (1/9, 0, 1/5)", "equivalent_wavevectors": 12, "frequency_cm-1": 55, "speed_km_per_s": 4.8, "lifetime_ps": 11, "percent_of_heat": 4.2}, {"branch": 3, "at": "q = (0, 0, 1/5)", "equivalent_wavevectors": 2, "frequency_cm-1": 30, "speed_km_per_s": 4.5, "lifetime_ps": 50, "percent_of_heat": 2.9}, {"branch": 2, "at": "q = (1/9, 0, 1/5)", "equivalent_wavevectors": 12, "frequency_cm-1": 26, "speed_km_per_s": 2.8, "lifetime_ps": 23, "percent_of_heat": 2.8}, {"branch": 2, "at": "q = (1/9, 0, 0)", "equivalent_wavevectors": 6, "frequency_cm-1": 24, "speed_km_per_s": 3.0, "lifetime_ps": 21, "percent_of_heat": 1.8}, {"branch": 5, "at": "q = (1/9, 0, 2/5)", "equivalent_wavevectors": 12, "frequency_cm-1": 71, "speed_km_per_s": 3.7, "lifetime_ps": 9.4, "percent_of_heat": 1.7}, {"branch": 5, "at": "q = (1/9, 1/9, 0)", "equivalent_wavevectors": 6, "frequency_cm-1": 76, "speed_km_per_s": 4.5, "lifetime_ps": 11, "percent_of_heat": 1.5}], "heat_capacity_weighted_anharmonic_linewidth_percent_of_frequency": 1.2, "cubic_forces_at_classical_thermal_displacements_percent_of_harmonic": 16, "four_phonon_percent_of_heat_carrying_phonons_scattering": 6, "tunnelling_percent_of_conductivity": 5}, "ground_state": {"method": "r²SCAN", "program": "dft", "energy_above_hull_meV_per_atom": 47, "magnetic_order": "antiferromagnetic"}, "notes_on_the_results": {"notes": ["The conductivity would be 6% higher without four-phonon scattering, and 1% higher in the relaxation-time approximation.", "Our own correction for the longest sound waves, which phono3py's mesh samples poorly, gives 10% of the conductivity.", "The grains' walls are taken to scatter every phonon. The conductivity in grains includes 0.26 W/(m K) of tunnelling, which was calculated again with the walls' scattering added to the modes' widths. The values by axis within one grain include tunnelling.", "Tunnelling isn't calculated again for the mean values without four-phonon scattering and with one isotope of each element, but is held at 0.26 W/(m K).", "By the fitted force constants, the lowest optical mode at Γ is 69 cm⁻¹, moving the atoms mostly perpendicular to c, with 51% of its kinetic energy on Ir, 26% on Rh and 23% on O; and the lowest mode of the waves that double the cell, at M, is 35 cm⁻¹, moving the atoms mostly perpendicular to c, with 43% of its kinetic energy on La, 27% on Ir, 16% on O and 14% on Rh. Under 40 cm⁻¹ the fit can be off by tens of cm⁻¹, and can hide a weak instability. A mode can be low because its atoms are heavy, so these shares needn't show which atom is held most loosely.", "A separate calculation of its harmonic spectrum, by frozen waves, found no imaginary mode at its own wavevectors.", "The remaining notes are on the crystal's structure and ground state.", "Without a U, the gap in r²SCAN of a compound with moments on an open d shell can be several times too narrow."]}, "run_times": {"this_property": ["Drawing of randomly displaced supercells: 3 s on 4 vCPUs (Intel Xeon).", "r²SCAN single point, 82 runs (spin-polarised): from 28 s (54 atoms, 3×3×3 k-mesh) to 9.6 min (90 atoms, 30 k-points) on 16 vCPUs, summing to 2.7 h.", "PBEsol+U single point, 14 runs (18 atoms, spin-polarised): from 13 s (32 k-points, light settings) to 75 s (48 k-points) on 4 vCPUs (Intel Xeon), summing to 9.0 min.", "PBEsol+U search for the lowest filling of the orbitals, 2 runs (18 atoms, 12 k-points, spin-polarised, light settings): 10 to 60 s each on 4 vCPUs (Intel Xeon).", "PBEsol+U relaxation (18 atoms, 75 k-points, spin-polarised, 5 steps): 9 s on 16 vCPUs (AMD EPYC).", "PBEsol+U single point with band energies, 3 runs (18 atoms, 196 k-points, spin-polarised): from 13 s (bands at 45 k-points) to 23 s (bands at 73 k-points) on 16 vCPUs (AMD EPYC), summing to 52 s.", "PBEsol+U DFPT permittivity and Born charges with their ground state (18 atoms, 196 k-points, further k-points of its own for the field's response, spin-polarised): 57 s on 16 vCPUs (AMD EPYC).", "phono3py and FourPhonon, phonon Boltzmann transport with three-phonon scattering and randomly sampled four-phonon processes, after a fit of force constants to given forces (18 atoms, 405 three-phonon q-points): 3.9 min on 16 vCPUs (AMD EPYC).", "Together these used 45 vCPU-hours."]}}